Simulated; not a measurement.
{"formula": "Ba6PdAg", "space_group": "P-31c", "property": "phonon-limited electrical resistivity", "method": {"name": "An attempt at harmonic phonons and their coupling to each spin's electrons by linear response in PBEsol, without spin–orbit coupling", "program": "dft", "known_error": "It leaves out magnons and disorder of the spins, and in our tests it gave 0.24 to 0.79 times the measured resistivities of seven magnets that are ordered at 300 K, and Fe's current a polarisation of 21%, against 77% measured in a film (arXiv:2412.20531)."}, "notes": ["It's in PBEsol since we don't run r²SCAN's linear response on magnets.", "The remaining notes are on the crystal's structure and ground state.", "r²SCAN can give a metal moments that are too large, or that the real one lacks, and can choose the wrong order."], "caution": "The crystal's structure or ground state is in some doubt; see the notes after the results.", "values": {"resistivity_300K_microohm_cm": null}, "structure": {"cell": {"a": 8.02, "c": 15.393}, "sites": [["Ba", "12i", 0.0002, 0.3228, 0.6209], ["Pd", "2b", 0, 0, 0], ["Ag", "2c", "1/3", "2/3", 0.25]], "relaxed_in": "r²SCAN", "starting_structure": "a calculated one from the Alexandria database"}, "ground_state": {"method": "r²SCAN", "program": "dft", "energy_above_hull_meV_per_atom": 14, "magnetic_order": "ferromagnetic", "kind_of_order_is_decided_in_this_method": false}, "notes_on_the_results": {"notes": ["No value is given. PBEsol loses its moments, so the response would be of another state than the ground state's. Either state may be the real one.", "The remaining notes are on the crystal's structure and ground state.", "The magnetic order is undecided, since no order with opposed spins was tried."]}, "run_times": {"this_property": ["PBEsol single point (16 atoms, 12 k-points, spin-polarised): 21 s on 4 vCPUs (Intel Xeon).", "PBEsol relaxation, 3 runs (16 atoms): from 13 s (150 k-points, 2 steps) to 27 s (150 k-points, spin-polarised, 2 steps) on 16 vCPUs (Intel Xeon), summing to 58 s.", "Together these used 17 vCPU-minutes."]}}